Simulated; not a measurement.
{"formula": "RhPd5In2", "space_group": "Pbam", "property": "orbital make-up of the electronic states", "method": {"name": "r²SCAN, with Löwdin's projections of the states", "program": "our DFT code", "known_error": "In our tests on 61 crystals, our DFT code and VASP agreed within 0.05 eV on a centre and 1 point on a share nine times in ten, but another choice of orbitals often changes a share by 10 to 60% of itself, and typically moves a centre by 0.1 eV, or by 0.3 for an early metal's d and 0.7 for a metal's p."}, "notes": ["Our DFT code projects the states on free atoms' orbitals, made orthogonal by Löwdin's method, and our own script averages over energy, so counts and shares are approximate.", "A shell's centre is the mean energy of the middle 80% of its filled states, over all its element's atoms, and its marks are the means around their 10% and 90% points. Its count includes its share of the bonds, so a formally empty shell has one too.", "Energies are from the Fermi level, and states are counted down to −12 eV, or −17 for In 5s and In 5p. A shell may have gaps between its marks, so its centre is a mean and needn't be a level. Weight in a distant band can pull a mark far out, and the centre too.", "Densities of states are of both spins, and are converged to about 5%, except beside narrow peaks and in dips. Those at the Fermi level are averaged over about 0.1 eV, so beside a steep edge they take in its tail.", "The rest of the states lies in shells that aren't named, such as most elements' outer s, or in no orbital, as between the atoms. Most metals' empty p shells aren't projected on, so their neighbours' counts and shares take in part of that weight.", "These states are calculated without spin–orbit coupling, which would split In 5p."], "structure": {"cell": {"a": 5.664, "b": 11.343, "c": 3.944}, "sites": [["Rh", "2a", 0, 0, 0], ["Pd", "2c", 0, 0.5, 0], ["Pd", "4g", 0.0009, 0.2497, 0], ["Pd", "4h", 0.2473, 0.1234, 0.5], ["In", "4h", 0.2493, 0.8752, 0.5]], "relaxed_in": "r²SCAN", "starting_structure": "a calculated one from the Alexandria database"}, "values": {"filled_shells": {"Rh 4d": {"electrons_per_atom": 8.4, "centre_eV": -1.89, "lower_mark_eV": -4.1, "upper_mark_eV": -0.4}, "Pd 4d": {"electrons_per_atom": 9.3, "centre_eV": -2.66, "lower_mark_eV": -4.4, "upper_mark_eV": -0.9}, "In 5s": {"electrons_per_atom": 1.1, "centre_eV": -6.16, "lower_mark_eV": -7.9, "upper_mark_eV": -0.8}, "In 5p": {"electrons_per_atom": 1.9, "centre_eV": -3.64, "lower_mark_eV": -5.7, "upper_mark_eV": -1.2}}, "states_at_the_fermi_level_per_eV_per_atom": 0.91, "mean_states_per_eV_per_atom_in_ranges_from_the_fermi_level": {"−1.5 to 0 eV": 1.32, "−0.3 to 0 eV": 1.06, "0 to 0.3 eV": 0.74, "0 to 1.5 eV": 0.31}, "shares_at_the_fermi_level_percent": {"Pd 4d": 50, "Rh 4d": 30, "In 5s": 5, "In 5p": 4, "the rest": 11}, "states_at_the_fermi_level_per_eV_per_atom_of_its_element": {"Rh 4d": 2.18, "Pd 4d": 0.73, "In 5s": 0.18, "In 5p": 0.14}}, "ground_state": {"method": "r²SCAN", "program": "our DFT code", "energy_above_hull_meV_per_atom": 76, "magnetic_order": "none"}, "notes_on_the_results": {"notes": ["Within 1.5 eV of the Fermi level the density of states, per eV and atom and averaged over about 0.1 eV, is highest (2.05) at the lower end of that range. Within 1.5 eV of the Fermi level it is lowest (0.14) at +1.20 eV."]}, "run_times": {"this_property": ["Our DFT code, r²SCAN single point with density of states (16 atoms, 189 k-points, 1,224-point k-mesh for the density of states): 86 s on 16 vCPUs (Intel Xeon)."]}}